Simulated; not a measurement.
{"formula": "MgZn", "space_group": "Pmma", "property": "relaxed structure and formation energy", "method": {"name": "r²SCAN", "program": "dft", "known_error": "On alloys and other crystals with few anions or none in our tests, it missed measured formation enthalpies by 0.05 eV per atom and volumes by 1.5% on average. Its competing phases and elements may have used any of our builds. Put on one zero, their energies agreed within 0.13 meV per atom in nine of ten, but about one magnetic run in fifty ended in another state."}, "notes": ["The hull is built from a list of measured and predicted phases of these elements, in the same method. Most of those were relaxed by a learned potential and then loosely by DFT, which in a few left the potential's cell as it was.", "The states at the Fermi level are averaged over about 0.1 eV.", "The formation energy is relative to hcp Mg and hcp Zn.", "The relaxed crystal is itself among the listed phases, one from the Materials Project."], "structure": {"cell": {"a": 4.586, "b": 3.073, "c": 4.908}, "sites": [["Mg", "2e", 0.25, 0, 0.195], ["Zn", "2f", 0.25, 0.5, 0.6755]], "relaxed_in": "r²SCAN", "before_relaxation": {"source": "a calculated one from the Materials Project", "space_group": "Pmma", "cell": {"a": 4.579, "b": 3.127, "c": 4.84}, "sites": [["Mg", "2e", 0.25, 0, 0.1967], ["Zn", "2f", 0.25, 0.5, 0.6782]]}}, "values": {"formation_energy_eV_per_atom": -0.078, "energy_above_hull_meV_per_atom": 46, "cohesive_energy_eV_per_atom": 1.67, "band_gap_eV": 0.0, "states_at_fermi_level_per_eV_per_atom": 0.27, "unenhanced_sommerfeld_coefficient_mJ_per_K2_per_mol_of_atoms": 0.63, "density_g_per_cm3": 4.31, "volume_Å3_per_atom": 17.29, "magnetic_order": "none", "dimensions_of_bonding": 3, "is_polar": false, "nearest_neighbours_Å": {"Mg–Zn": 2.81}, "neighbours": {"Mg": "8 Zn (2 at 2.81, 4 at 2.83 and 2 at 2.98 Å) and 4 Mg (2 at 2.99 and 2 at 3.07 Å) [anticuboctahedron]", "Zn": "8 Mg (2 at 2.81, 4 at 2.83 and 2 at 2.98 Å) and 4 Zn (2 at 2.87 and 2 at 3.07 Å) [anticuboctahedron]"}, "lowest_mixture_of_other_formulas": [{"formula": "MgZn2", "space_group": "P6_3/mmc", "share_of_atoms": 0.75, "formation_energy_eV_per_atom": -0.165, "structure_is_from": "the Materials Project"}, {"formula": "Mg", "share_of_atoms": 0.25}], "energy_above_that_mixture_meV_per_atom": 46}, "measured": ["Measured: band gap 0 eV (oP4 (AuCd type), a metal, no gap).", "Measured on MgZn (phase not stated): formation enthalpy -17.6 kJ/mol.", "Measured on MgZn (phase not stated): formation enthalpy -4 kcal/mol (298 K).", "Measured on MgZn (phase not stated): formation enthalpy -0.0912 eV/atom."], "notes_on_the_results": {"notes": ["DFT reaches this structure both by itself and after a learned potential has taken the relaxation's first steps. No distortion of lower symmetry was looked for, except any that an order of spins or orbitals brings, so the crystal may be unstable against one.", "Another structure of this formula, one built by analogy with a form of MgCo, in space group Fd-3m, lies 43 meV per atom below the crystal. That structure has a formation energy of −0.121 eV per atom and 17.7 Å³ per atom, and is listed with 24 atoms in its primitive cell. On its own mesh of k-points, that structure's gap is zero in r²SCAN.", "No lower state came from starting with parallel spins."]}, "run_times": {"relaxation_and_ground_state": ["The learned potential PET-MAD, first guess at the structure, which DFT may not use (4 atoms): 11 s on 4 vCPUs (Intel Xeon).", "r²SCAN single point, 5 runs (4 atoms): from 3 s (480 k-points, light settings) to 7 s (128 k-points, spin-polarised) on 4 vCPUs, summing to 27 s.", "r²SCAN relaxation, 3 runs (4 atoms): from 4 s (192 k-points, 4 steps) to 32 s (3,000 k-points, 5 steps) on 4 vCPUs, summing to 50 s.", "r²SCAN single point with band energies (4 atoms, 648 k-points, bands at 490 k-points): 13 s on 4 vCPUs (Intel Xeon Platinum 8375C).", "Together these used 6.7 vCPU-minutes."]}}